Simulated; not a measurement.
{"formula": "PdGeS3", "space_group": "C2/m", "property": "point defect", "of": {"defect": "N on S's site", "site": ["S", "4i", 0.1289, 0, 0.9679]}, "method": {"name": "r²SCAN+rVV10 supercell at one k-point, searched from several starting structures in PBEsol, corrected for its size, and set against HSE06's band edges", "program": "VASP 6.6.1, with our DFT code for the band edges and the permittivity, and pydefect 0.10.1 for the correction", "known_error": "Twenty-four acceptors' levels were 0.26 eV from measured ones on average, and mostly too deep; formation energies were 0.5 eV off for Schottky and Frenkel pairs, nearly all in halides, and a like calculation of neutral oxygen vacancies was 0.8 eV off."}, "notes": ["N₂ is taken as no richer than at 1000 K and 1 bar, and all else is at 0 K.", "Only the nearest neighbours are listed, so longer bonds may be left out.", "The remaining notes are on the crystal's structure and ground state.", "The gap in r²SCAN+rVV10 is typically 20 to 30% too narrow, by our tests."], "caution": "Some of these results are doubtful; see the notes after them.", "structure": {"cell": {"a": 14.185, "b": 3.462, "c": 9.102, "beta": 106.76}, "sites": [["Pd", "4i", 0.1137, 0, 0.4724], ["Ge", "4i", 0.4145, 0, 0.1917], ["S", "4i", 0.1289, 0, 0.9679], ["S", "4i", 0.3227, 0, 0.3543], ["S", "4i", 0.4221, 0, 0.7073]], "relaxed_in": "r²SCAN+rVV10", "starting_structure": "a calculated one from the Materials Project"}, "values": {"host_band_gap_eV": 2.23, "stable_charges": [0, -1], "transition_levels": [{"charges": "0/-1", "above_valence_band_eV": 0.94, "below_conduction_band_eV": 1.28}], "formation_energy_with_fermi_level_at_valence_band_top_eV": {"0": 3.22, "-1": 4.16}, "formation_energy_with_fermi_level_in_mid_gap_eV": 3.05, "growth_for_these_energies": {"favours_the_defect": "most", "chemical_potentials_from_elements_at_0_K_eV": {"N": -1.03, "S": -0.3}, "in_equilibrium_with": ["N₂ gas at 1000 K and 1 bar", "solid PdGeS (structure by analogy)"]}, "unpaired_electrons": {"0": 1, "-1": 0}, "capture_of_a_carrier": {"charge_before": 0, "captures": "electron", "zero_phonon_line_eV": 1.28, "relaxation_energy_eV": 0.35, "mean_phonon_energy_meV": 38, "huang_rhys_factor": 9.2, "classical_barrier_to_nonradiative_capture_eV": 0.62, "emission_peak_if_radiative_eV": 0.93, "emission_width_at_300_K_eV": 0.34}}, "ground_state": {"method": "r²SCAN+rVV10", "program": "our DFT code", "energy_above_hull_meV_per_atom": 0, "magnetic_order": "none"}, "notes_on_the_results": {"notes": ["Charges from +1 to −1 were calculated, in a supercell of 50 atoms whose images lie 9.9 Å apart. There, at one mean-value k-point, away from Γ, VASP relaxed ten defect structures with PBEsol, and then, with r²SCAN+rVV10, the best at each charge that the defect held. A relaxation stops, often at its first step in the second functional, once it is predicted to gain under 4 meV more in the first or 8 meV in the second, and that gain is counted. One that runs out of steps may have up to 50 meV left. The size correction (after Kumagai and Oba) uses a static permittivity of 5.9 to 11.2 by axis. Of three sites it is on the one that is lowest at a charge of −1, by 0.34 and 0.41 eV in PBEsol. Its other charges were started only there, and on another site its levels may differ.", "Aligned by the mean electrostatic potential, HSE06's valence-band top lies 0.54 eV below r²SCAN+rVV10's, and its conduction-band bottom 0.36 eV above r²SCAN+rVV10's, whose gap is 1.32 eV with the supercell's settings. Unless it is said below, a deep level stays put while those edges move, so its depth changes by that edge's shift.", "At a charge of −1, it has 2 Ge at 1.80 Å, where S had 2 Ge at 2.23 Å, and lies 0.4 Å off the site. At a charge of 0, with one unpaired electron and 68% of the atoms' spin on one N, it has 2 Ge at 1.87 Å, where S had 2 Ge at 2.23 Å, and lies 0.5 Å off the site.", "At a charge of +1 it or the atoms near it can rearrange, but the best such structure that was found misses being stable by 0.53 eV where it comes nearest: it has 1 S at 1.53 Å and 1 Ge at 1.91 Å, where S had 2 Ge at 2.23 Å (of which 1 Ge is now 3.98 Å away), and lies 2.1 Å off the site.", "At a charge of 0 the defect can capture an electron from the conduction-band bottom, which frees 1.28 eV. The atoms then move, by 2.2 amu^½ Å in mass-weighted distance, and give 0.35 eV to phonons, so the emission peaks at 0.93 eV. Of that relaxation, 0.03 eV is the correction for the cell's size, mostly for the ions' polarisation beyond it. The motion and its forces are only those within the cell. By the forces that set off that motion, the phonons' mean energy is 38 meV, and so the Huang–Rhys factor is 9.2. That makes the band 0.27 eV wide at half its height in the cold, and 0.34 eV at 300 K. The two states' parabolas cross 0.62 eV up, which is the classical barrier to capture without light. Any error in HSE06's gap passes into these energies. Stiff modes rule the phonons' mean energy, so the Huang–Rhys factor is a lower bound. In our tests in GaN, this method's emission peaks were 0.15 to 0.9 eV too low.", "These numbers aren't settled, and are only for information. With the Fermi level at the valence-band top, the formation energy came out at 3.75 eV at a charge of +1."]}, "run_times": {"this_property": ["Our DFT code, r²SCAN single point, 2 runs (10 atoms): 12 s (60 k-points) and 22 s (225 k-points) on 4 vCPUs (AMD EPYC).", "Our DFT code, r²SCAN single point with band energies (10 atoms, 60 k-points, bands at 104 k-points): 7 s on 16 vCPUs (AMD EPYC).", "Our DFT code, r²SCAN single point with band energies, 3 runs (10 atoms): from 9 s (96 k-points, bands at 4 k-points) to 12 s (60 k-points, bands at 52 k-points) on 4 vCPUs (AMD EPYC), summing to 33 s.", "Our DFT code, HSE06 single point with band energies (10 atoms, 81 k-points, bands at 5 k-points): 1.8 min on 16 vCPUs (AMD EPYC).", "Our DFT code, r²SCAN DFPT Γ-point phonons, permittivity and Born charges with their ground state (10 atoms, 81 k-points, 192-point k-mesh for the density and further k-points of its own for the field's response): 65 s on 16 vCPUs (AMD EPYC).", "pydefect, finite-size charge corrections, 18 runs: 2 to 5 s each on 4 vCPUs, summing to 55 s.", "Its runs, timed or not, include those on the perfect crystal, and any on an element, but not those behind its hull of competing phases."]}}